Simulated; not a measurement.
{"series": "Ions by the loss of Cl from ZrCl₃₋ₙBrₙ, in the gas", "what_changes": "the number of Cl ligands that Br replaces, n", "about": "These values are gathered from the members' own records, and the series may have further members that aren't given here. A pair of members is compared in the methods that have both. The methods disagree on it if two put it in opposite orders, each by more than any stated margin, and it's otherwise too close to tell if one is within that margin. Signs are counted likewise. A percentage is null where the mean size is within the margin. Agreement between methods doesn't show that they're right.", "quantities": [{"quantity": "the threshold at 0 K of dissociative attachment, with the electron on what is lost, in eV", "methods_and_checks": ["A threshold is the least energy that an electron has to bring for the parts at rest, with no barrier or resonance calculated, and a negative one means that the step gives out energy. Single points in PySCF, in a triple-zeta basis with diffuse functions (quadruple zeta for CCSD(T)), on ωB97X-D3(BJ) structures, with a shared spin–orbit shift and, unless the value is vertical, zero-point energy. A member may never have been made. Each ion has the lowest form that any start reached. Other isomers weren't searched for, and may lie lower. Thresholds of attachment aren't checked against measurements."], "members": [{"member": "e⁻ + ZrCl3 → ZrCl2 + Cl⁻", "ωB97M-V": 1.68, "PBE0-D3(BJ)": 1.69, "r²SCAN-D4": 1.72, "B2GP-PLYP-D3(BJ)": 1.78, "CCSD(T)": 1.76}, {"member": "e⁻ + ZrCl2Br → ZrClBr + Cl⁻", "ωB97M-V": 1.67, "PBE0-D3(BJ)": 1.68, "r²SCAN-D4": 1.71, "B2GP-PLYP-D3(BJ)": 1.77, "CCSD(T)": 1.74}, {"member": "e⁻ + ZrClBr2 → ZrBr2 + Cl⁻", "ωB97M-V": 1.65, "PBE0-D3(BJ)": 1.67, "r²SCAN-D4": 1.69, "B2GP-PLYP-D3(BJ)": 1.75, "CCSD(T)": 1.73}], "agreement": {"margin": 0.05, "all methods": {"on_each_member's_sign": {"agree": 3, "disagree": 0}, "on_each_pair's_order": {"agree": 0, "disagree": 0, "too_close_to_tell": 3}}, "PBE0-D3(BJ) against ωB97M-V": {"on_each_member's_sign": {"agree": 3, "disagree": 0}, "on_each_pair's_order": {"agree": 0, "disagree": 0, "too_close_to_tell": 3}, "mean_difference": 0.0133, "mean_absolute_difference_as_percent_of_the_mean_size": 0.8, "mean_absolute_difference_in_changes_between_members_as_percent_of_their_mean_size": null}, "r²SCAN-D4 against ωB97M-V": {"on_each_member's_sign": {"agree": 3, "disagree": 0}, "on_each_pair's_order": {"agree": 0, "disagree": 0, "too_close_to_tell": 3}, "mean_difference": 0.04, "mean_absolute_difference_as_percent_of_the_mean_size": 2.4, "mean_absolute_difference_in_changes_between_members_as_percent_of_their_mean_size": null}, "B2GP-PLYP-D3(BJ) against ωB97M-V": {"on_each_member's_sign": {"agree": 3, "disagree": 0}, "on_each_pair's_order": {"agree": 0, "disagree": 0, "too_close_to_tell": 3}, "mean_difference": 0.1, "mean_absolute_difference_as_percent_of_the_mean_size": 6.0, "mean_absolute_difference_in_changes_between_members_as_percent_of_their_mean_size": null}, "CCSD(T) against ωB97M-V": {"on_each_member's_sign": {"agree": 3, "disagree": 0}, "on_each_pair's_order": {"agree": 0, "disagree": 0, "too_close_to_tell": 3}, "mean_difference": 0.0767, "mean_absolute_difference_as_percent_of_the_mean_size": 4.6, "mean_absolute_difference_in_changes_between_members_as_percent_of_their_mean_size": null}}}, {"quantity": "the threshold at 0 K of dissociative ionisation, in eV", "methods_and_checks": ["A threshold is the least energy that an electron has to bring for the parts at rest, with no barrier or resonance calculated, and a negative one means that the step gives out energy. Single points in PySCF, in a triple-zeta basis with diffuse functions (quadruple zeta for CCSD(T)), on ωB97X-D3(BJ) structures, with a shared spin–orbit shift and, unless the value is vertical, zero-point energy. A member may never have been made. Each ion has the lowest form that any start reached. Other isomers weren't searched for, and may lie lower. The check that follows covers only the members that are marked as within it. On 16 measured thresholds of dissociative ionisation (of halomethanes, three hydrides and three carbonyls), ωB97M-V is off by a mean of 0.25 eV (2.1%), which passes the limit of 3% that was set beforehand, as do its trends."], "members": [{"member": "e⁻ + ZrCl3 → ZrCl2⁺ + Cl + 2 e⁻", "ωB97M-V": 12.47, "PBE0-D3(BJ)": 12.44, "r²SCAN-D4": 12.49, "B2GP-PLYP-D3(BJ)": 12.52, "CCSD(T)": 12.54}, {"member": "e⁻ + ZrCl2Br → ZrClBr⁺ + Cl + 2 e⁻", "ωB97M-V": 12.43, "PBE0-D3(BJ)": 12.37, "r²SCAN-D4": 12.42, "B2GP-PLYP-D3(BJ)": 12.45, "CCSD(T)": 12.48}, {"member": "e⁻ + ZrClBr2 → ZrBr2⁺ + Cl + 2 e⁻", "ωB97M-V": 12.38, "PBE0-D3(BJ)": 12.31, "r²SCAN-D4": 12.36, "B2GP-PLYP-D3(BJ)": 12.38, "CCSD(T)": 12.43}], "agreement": {"margin": 0.05, "all methods": {"on_each_member's_sign": {"agree": 3, "disagree": 0}, "on_each_pair's_order": {"agree": 1, "disagree": 0, "too_close_to_tell": 2}}, "PBE0-D3(BJ) against ωB97M-V": {"on_each_member's_sign": {"agree": 3, "disagree": 0}, "on_each_pair's_order": {"agree": 1, "disagree": 0, "too_close_to_tell": 2}, "mean_difference": -0.0533, "mean_absolute_difference_as_percent_of_the_mean_size": 0.4, "mean_absolute_difference_in_changes_between_members_as_percent_of_their_mean_size": 44.4}, "r²SCAN-D4 against ωB97M-V": {"on_each_member's_sign": {"agree": 3, "disagree": 0}, "on_each_pair's_order": {"agree": 1, "disagree": 0, "too_close_to_tell": 2}, "mean_difference": -0.00333, "mean_absolute_difference_as_percent_of_the_mean_size": 0.1, "mean_absolute_difference_in_changes_between_members_as_percent_of_their_mean_size": 44.4}, "B2GP-PLYP-D3(BJ) against ωB97M-V": {"on_each_member's_sign": {"agree": 3, "disagree": 0}, "on_each_pair's_order": {"agree": 1, "disagree": 0, "too_close_to_tell": 2}, "mean_difference": 0.0233, "mean_absolute_difference_as_percent_of_the_mean_size": 0.2, "mean_absolute_difference_in_changes_between_members_as_percent_of_their_mean_size": 55.6}, "CCSD(T) against ωB97M-V": {"on_each_member's_sign": {"agree": 3, "disagree": 0}, "on_each_pair's_order": {"agree": 1, "disagree": 0, "too_close_to_tell": 2}, "mean_difference": 0.0567, "mean_absolute_difference_as_percent_of_the_mean_size": 0.5, "mean_absolute_difference_in_changes_between_members_as_percent_of_their_mean_size": 22.2}}}, {"quantity": "the threshold at 0 K of dissociative attachment, with the electron on what remains, in eV", "methods_and_checks": ["A threshold is the least energy that an electron has to bring for the parts at rest, with no barrier or resonance calculated, and a negative one means that the step gives out energy. Single points in PySCF, in a triple-zeta basis with diffuse functions (quadruple zeta for CCSD(T)), on ωB97X-D3(BJ) structures, with a shared spin–orbit shift and, unless the value is vertical, zero-point energy. A member may never have been made. Each ion has the lowest form that any start reached. Other isomers weren't searched for, and may lie lower. Thresholds of attachment aren't checked against measurements."], "members": [{"member": "e⁻ + ZrCl3 → ZrCl2⁻ + Cl", "ωB97M-V": 3.72, "PBE0-D3(BJ)": 3.95, "r²SCAN-D4": 3.96, "B2GP-PLYP-D3(BJ)": 3.82, "CCSD(T)": 3.7}, {"member": "e⁻ + ZrCl2Br → ZrClBr⁻ + Cl", "note": "The methods disagree on the spin of ZrClBr⁻: the quartet is lower in PBE0-D3(BJ), by up to 0.02 eV. The relaxed ZrClBr⁻ is taken as the doublet in every method.", "ωB97M-V": 3.66, "PBE0-D3(BJ)": 3.9, "r²SCAN-D4": 3.91, "B2GP-PLYP-D3(BJ)": 3.77, "CCSD(T)": 3.64}, {"member": "e⁻ + ZrClBr2 → ZrBr2⁻ + Cl", "note": "The methods disagree on the spin of ZrBr2⁻: the quartet is lower in PBE0-D3(BJ) and r²SCAN-D4, by up to 0.22 eV. The relaxed ZrBr2⁻ is taken as the doublet in every method.", "ωB97M-V": 3.6, "PBE0-D3(BJ)": 3.85, "r²SCAN-D4": 4.07, "B2GP-PLYP-D3(BJ)": 3.73, "CCSD(T)": 3.59}], "agreement": {"margin": 0.05, "all methods": {"on_each_member's_sign": {"agree": 3, "disagree": 0}, "on_each_pair's_order": {"agree": 0, "disagree": 2, "too_close_to_tell": 1}}, "PBE0-D3(BJ) against ωB97M-V": {"on_each_member's_sign": {"agree": 3, "disagree": 0}, "on_each_pair's_order": {"agree": 1, "disagree": 0, "too_close_to_tell": 2}, "mean_difference": 0.24, "mean_absolute_difference_as_percent_of_the_mean_size": 6.6, "mean_absolute_difference_in_changes_between_members_as_percent_of_their_mean_size": 16.7}, "r²SCAN-D4 against ωB97M-V": {"on_each_member's_sign": {"agree": 3, "disagree": 0}, "on_each_pair's_order": {"agree": 0, "disagree": 2, "too_close_to_tell": 1}, "mean_difference": 0.32, "mean_absolute_difference_as_percent_of_the_mean_size": 8.7, "mean_absolute_difference_in_changes_between_members_as_percent_of_their_mean_size": 191.7}, "B2GP-PLYP-D3(BJ) against ωB97M-V": {"on_each_member's_sign": {"agree": 3, "disagree": 0}, "on_each_pair's_order": {"agree": 1, "disagree": 0, "too_close_to_tell": 2}, "mean_difference": 0.113, "mean_absolute_difference_as_percent_of_the_mean_size": 3.1, "mean_absolute_difference_in_changes_between_members_as_percent_of_their_mean_size": 25.0}, "CCSD(T) against ωB97M-V": {"on_each_member's_sign": {"agree": 3, "disagree": 0}, "on_each_pair's_order": {"agree": 2, "disagree": 0, "too_close_to_tell": 1}, "mean_difference": -0.0167, "mean_absolute_difference_as_percent_of_the_mean_size": 0.5, "mean_absolute_difference_in_changes_between_members_as_percent_of_their_mean_size": 8.3}}}]}